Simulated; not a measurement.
{"formula": "FeS2", "space_group": "Pa-3", "property": "the electronic and static permittivities, Born charges and optical vibrations at Γ", "method": {"name": "the dielectric response, starting from the crystal as relaxed in r²SCANh", "program": "our DFT code", "run_in": "r²SCANh", "as_run": ["Our DFT code calculated the response to a field and the vibrations at Γ by perturbation theory in r²SCANh, for the relaxed crystal. The force constants come from a coarser k-mesh than usual, and are corrected by the change that r²SCAN shows between the two."], "by_quantity": ["birefringence: r²SCANh, of the electrons alone, at long wavelengths; in size", "refractive index: r²SCANh, of the electrons alone, at long wavelengths"], "in_general": "Perturbation theory gives the electronic permittivity and, except in most magnets, the Born charges. Where it can't take the ground state's functional, another stands in. Harmonic vibrations give the ions' part. Against measurements, r²SCAN's electronic permittivity was typically 5% off (HSE06's 2%), at worst 31% high or 66% low, and the top frequency 3%. Across 120 crystals, r²SCAN's static permittivity was typically 4% off below 20, and 21% above. Our DFT code gives the electrons' response and force constants. A repeat uses VASP. Our own scripts take slopes where runs give only forces or Berry phases, impose symmetry and sum rules, find the modes, and apply Gonze and Lee's formulas."}, "notes": ["Our DFT code calculated the response to a field and the vibrations at Γ by perturbation theory in r²SCANh, for the relaxed crystal. The force constants come from a coarser k-mesh than usual, and are corrected by the change that r²SCAN shows between the two."], "structure": {"cell": {"a": 5.415}, "sites": [["Fe", "4a", 0, 0, 0], ["S", "8c", 0.3875, 0.3875, 0.3875]], "relaxed_in": "r²SCANh", "starting_structure": "a measured one from the Crystallography Open Database"}, "values": {"electronic_permittivity": 11.07, "static_permittivity": 12.4, "refractive_index": 3.327, "birefringence": 0, "lowest_optical_vibration_at_Γ_in_cm⁻¹": 220, "highest_vibration_at_Γ_without_the_longitudinal_shift_in_cm⁻¹": 489, "highest_vibration_at_Γ_with_the_longitudinal_shift_in_cm⁻¹": 489}, "notes_on_the_results": {"notes": ["Electronic permittivity ε∞, with the ions held: 11.07. Well below the gap and above the vibrations, the mean gives a refractive index of 3.327.", "Born charges in e, as means over directions: Fe −2.25 (principal values −2.65, −2.06 and −2.06), S +1.13 (principal values +0.94, +0.94 and +1.50).", "Static permittivity, with the ions free and the cell held: 12.4. Of the 1.35 that the ions add to the mean, 1.14 comes from the vibration at 413 cm⁻¹ (kinetic energy 54% Fe and 46% S). The polar vibrations' mean frequency, weighted by what each adds and taken over inverse squares, is 395 cm⁻¹.", "Optical vibrations at Γ, without the longitudinal shift, in cm⁻¹: 220, 224* (×3), 248 (×2), 291* (×3), 348, 357 (×2), 362* (×3), 366 (×3), 372* (×3), 374 (×2), 375 (×3), 413* (×3), 448, 489 (×3). Those marked * are infrared-active. The lowest one's kinetic energy is 69% Fe and 31% S, and the highest one's 100% S. With the field that a long polar wave brings, the polar vibrations reach 435 cm⁻¹ at most, so the highest frequency is still the 489 of one that isn't polar."]}, "run_times": {"this_calculation": ["Our DFT code, r²SCANh DFPT Γ-point phonons with their ground state (12 atoms, 54 k-points): 5.3 min on 16 vCPUs (Intel Xeon).", "Our DFT code, r²SCAN DFPT Γ-point phonons with their ground state, 2 runs (12 atoms): 22 s (54 k-points) and 3.1 min (128 k-points) on 16 vCPUs (Intel Xeon).", "Our DFT code, r²SCANh single point (12 atoms, 54 k-points): 14 s on 16 vCPUs (Intel Xeon).", "Our DFT code, r²SCANh DFPT permittivity and Born charges with their ground state (12 atoms, 54 k-points): 2.9 min on 16 vCPUs (Intel Xeon).", "Together these used 3.2 vCPU-hours."]}}